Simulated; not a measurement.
{"formula": "Nd4Ni3O8", "space_group": "I4/mmm", "property": "magnetic ordering temperature, exchange couplings and magnons", "method": {"name": "r²SCAN linear response, with a classical Monte Carlo", "program": "Our DFT code and UppASD 6.0.2", "known_error": "On insulators it came within a fifth of the measured ordering temperature for 10 of 16 in our first test, but within a quarter for only 3 of 11 in a second, where it gave 0.5 to 5 times the measured one."}, "notes": ["The spins are turned slightly, with all the electrons free to relax, and the energy is mapped on E = −Σ J e·e over pairs of unit vectors, so a positive J favours parallel spins.", "The magnons are from linear spin-wave theory without anisotropy.", "The response is on a k-mesh of 100 points, with 312 empty bands and a smearing of 0.05 eV.", "The response leaves out the U with which the crystal was relaxed.", "The Curie–Weiss temperature is much rougher than an ordering temperature, and can have the wrong sign where couplings compete.", "A coupling's neighbours are the number of such pairs that an atom of its first site has, on average.", "For Cr, Mn, Fe and Ni, r²SCAN's couplings are about 1.1 to 1.7 times too strong (judging by Alaei et al., arXiv:2504.15764). Classical spins order too low, which partly hides that in the temperature.", "An element's sites are numbered as they come in the structure.", "The remaining notes are on the crystal's structure and ground state.", "Nd is calculated as trivalent, with its 4f electrons held in the core, so their moment and levels are left out. Its PAW file is pslibrary's, regenerated with an added f projector that was set by agreement with VASP.", "In our tests on oxides, the gap in r²SCAN with a U missed measured ones by 0.5 eV on average, and was about as often too wide as too narrow.", "r²SCAN+U can choose the wrong magnetic order, or give one to a crystal that really has none."], "caution": "Some of these results are doubtful; see the notes after them.", "structure": {"cell": {"a": 3.981, "c": 25.025}, "sites": [["Nd", "4e", 0, 0, 0.2987], ["Nd", "4e", 0, 0, 0.4337], ["Ni", "2a", 0, 0, 0], ["Ni", "4e", 0, 0, 0.1192], ["O", "4c", 0, 0.5, 0], ["O", "4d", 0, 0.5, 0.25], ["O", "8g", 0, 0.5, 0.1255]], "relaxed_in": "r²SCAN+U (U = 2.4 eV on Ni)", "starting_structure": "a measured one from the Crystallography Open Database"}, "values": {"neel_temperature_without_4f_moments_K": 311, "mean_field_temperature_without_4f_moments_K": 761, "curie_weiss_temperature_without_4f_moments_K": 147, "model_keeps_the_order": true, "magnon_bandwidth_meV": 530, "fastest_magnon_speed_km_per_s": 56, "slowest_magnon_speed_km_per_s": 3.5, "mean_spins_with_what_they_induce_μB": {"Ni1": 1.27, "Ni2": 1.12}, "chief_couplings": [{"pair": "Ni1–Ni2", "distance_Å": 2.98, "neighbours": 2, "spins": "parallel", "J_meV": 80.2}, {"pair": "Ni1–Ni2", "distance_Å": 4.97, "neighbours": 8, "spins": "opposed", "J_meV": 2.4}, {"pair": "Ni1–Ni1", "distance_Å": 3.98, "neighbours": 4, "spins": "opposed", "J_meV": -24.9}, {"pair": "Ni2–Ni2", "distance_Å": 3.98, "neighbours": 4, "spins": "opposed", "J_meV": -21.1}, {"pair": "Ni2–Ni2", "distance_Å": 5.96, "neighbours": 1, "spins": "parallel", "J_meV": 11.6}, {"pair": "Ni2–Ni2", "distance_Å": 7.13, "neighbours": 2, "spins": "opposed", "J_meV": -0.04}, {"pair": "Ni2–Ni2", "distance_Å": 7.13, "neighbours": 2, "spins": "parallel", "J_meV": 0.02}]}, "ground_state": {"method": "r²SCAN+U", "program": "our DFT code", "energy_above_hull_meV_per_atom": 134, "magnetic_order_without_4f_moments": "antiferromagnetic"}, "notes_on_the_results": {"notes": ["In this calculation it is an insulator. The 4f spins of Nd are left out, since those electrons are held in the core. So these results are for the other spins alone. In the real crystal the 4f spins couple to those, which can change the order, its temperature and its magnons, most where the other spins' own couplings are weak.", "All of one atom's couplings add up to: Ni1 +240, Ni2 +165 meV. In such a sum each counts as positive where it favours this order. The model fades them out between 7 and 14 Å, and each sum is of the faded ones, though the chief couplings are given whole. In the model, parallel spins lie 78 meV per spin above this order, with the structure held.", "In the model this order is stable against every small turn, so no spiral, canting or other order lies lower.", "In one direction its order has next to no stiffness, since its layers or chains are hardly coupled or since couplings cancel, and a lone layer or chain of such spins never quite orders. So the Monte Carlo's figure is only an estimate: the temperature at which the order spreads across the finite sample that was simulated, or across one of its layers. Whether and where the real crystal orders would depend on its anisotropy and on quantum fluctuations, which are left out.", "With the same couplings, quantum spins that all had one S would have mean-field and Curie–Weiss temperatures (S + 1)/S times as large as these classical ones. But the model's moments differ in size, and if the real spins do too, no such factor holds.", "The remaining notes are on the crystal's structure and ground state.", "The lowest calculated mixture of competing phases rests on the fitted energy of Ni, with which that metal's compounds are usually off by 0.1 eV for each of its atoms, and seldom by over 0.3. Alloys and other metal-rich compounds of Ni are left out in r²SCAN+U, and one of them might lower the mixture."]}, "run_times": {"this_property": ["Our DFT code, r²SCAN single point (30 atoms, 48 k-points, spin-polarised, light settings): 19 s on 16 vCPUs (AMD EPYC).", "Our DFT code, r²SCAN single point with exchange couplings (30 atoms, 100 k-points, spin-polarised): 52 min on 16 vCPUs (AMD EPYC).", "UppASD, classical Heisenberg Monte Carlo temperature scan with the model's ground state and spin waves (6 spins and 514 couplings per cell, supercells of some thousands of spins): 1.9 min on 16 vCPUs (AMD EPYC).", "Together these used 15 vCPU-hours."]}}